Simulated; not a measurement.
{"defect": "a dangling bond on Si, backed by two Si and one O", "passivant": "B in place of the Si", "place": "0.6 Å into the Si from interface 2, the lower (001) face of Si under HfSiO₄", "stack": "HfSiO₄ on Si(001)", "series": ["one dangling bond's passivants (at H120, a dangling bond on Si, backed by two Si and one O) in a stack of HfSiO₄ on Si(001), by the passivant", "B in place of the Si on the dangling bonds in a stack of HfSiO₄ on Si(001)"], "model": "The clean cell has 234 atoms and is 10.9 × 10.9 Å in the plane. It repeats 17 Å of Si and 16 Å of amorphous HfSiO₄, with no vacuum. The cell is a periodic stack of 17 Å of Si(001), at its own r²SCAN lattice in the plane, and 16 Å of amorphous HfSiO₄, of about 5.5 g/cm³. The channel's two faces have 24 Si–O and 4 Si–H bonds, and 2 Si–Si between their own atoms. The film has just enough oxygen to close every shell. The learned potentials NEP89 and PET-MAD melted the film and cooled it over about 160 ps, with restraints that kept the faces' chosen bonds, the layers and a small dipole, and kept it from crystallising. It was chosen from several such quenches for a clean gap and a weak field in the channel, in r²SCAN. r²SCAN made and undid 24 defects in it, to let it settle, and relaxed its atoms and its period. A real interface has many local structures, and this is only one model.", "method": "Plane-wave PAW DFT in our DFT code, with waves that fade out about a cutoff of 510 eV and end at 561, the one k-point (¼, ¼, ¼) and 0.01 eV of Gaussian smearing. The meta-GGA r²SCAN and the screened hybrid HSE06 each relaxed all the atoms, at a fixed lattice. The learned potential PET-MAD, which knows no charge, relaxed 11 starts of the bare defect and 14 with the passivant, and proposed their forms. Rough neutral single points, and then the relaxed states' orbitals, suggested which charges could be stable with the Fermi level between about -1.6 and 2.6 eV on HSE06's scale below. No charge past ±4 was tried, nor past ±2 in a cell that differs from the clean one only by an O atom or an added H. r²SCAN relaxed the likeliest forms, and any that were built by rule, with the charge +1, 0 or −1 when bare and +2, +1, 0, −1 or −2 with the passivant. HSE06 relaxed the lowest of them, and further starts. Each charge's lowest state was then solved again with a free spin and a search for lower electronic states. A charge counts only if it stays at the defect, and its periodic images are removed by this study's own solution of Komsa and Pasquarello's model for layered dielectrics. The single points are only of the charges that HSE06 holds. So small a cell can't show a shallow level. A layer's band edges are calculated apart, in the same functional on a k-mesh, and lined up by the potential at its inner atoms. They are the bulk material's, and lack a thin layer's confinement, though a monolayer's are those of the lone sheet. A crystal's have r²SCAN's shift from spin–orbit coupling, which nothing else has, and a glass's lie in the tails of its bands. No energy has vibrations or temperature.", "known_errors": "Against 10 measured activation energies of H₂'s reaction with dangling bonds and of the H's loss, with zero-point terms, HSE06 was 0.35 eV off on average (16% of their size). That missed our marks, but beat predicting no change between like cases. The others' mean misses were: HISS 0.36 eV (17%), r²SCAN 0.39 eV (18%). At the Si and Ge of a channel, its barriers counted from H₂ in the gas were on average 0.33 eV too low (21%), and its energies to free an H atom 0.48 eV too high (18%). Some of the measured barriers count from H₂ dissolved in the oxide, which could move that first error by 0.1 eV (6%) either way. Those are all in Si, SiGe, SiC or SiO₂, and no other material's, passivant's or step's energy was checked. r²SCAN's anharmonic X–H stretches were on average 2.6% from 12 measured ones, some of them on free surfaces. That failed our check, as it did no better between like cases than predicting no change. Against 10 measured levels of dangling bonds at Si and SiC under SiO₂, HSE06 was 0.58 eV off on average (28% of the gap). That failed our check, as it did no better between like cases than predicting no change. On Si its +1/0 levels were on average 0.31 eV too low (28%), and its 0/−1 levels 0.13 eV too high (12%). On SiC those of a C adatom over a second-layer C, which may not be the measured centre, were 2.01 eV too high (62%). Against 46 measured levels of main-group defects in bulk crystals, placed in the middle of such stacks' channels, HSE06 gave a value for 43, and was 0.13 eV off on average (7% of the gap). That missed our marks, but beat predicting no change between like cases. Against 24 measured levels of transition metals placed likewise, HSE06 was 0.18 eV off on average (13% of the gap). That passed our check. Against 9 measured levels in insulators, which are less surely assigned, HSE06 gave a value for 7, and was 0.54 eV off on average (8% of the insulator's calculated gap), mostly too low. That missed our marks, but beat predicting no change between like cases. Against 36 measured valence offsets at insulators, HSE06 was 0.73 eV off on average (36% of their size), mostly too low. That missed our marks, but beat predicting no change between like cases. HSE06's isotropic hyperfine couplings were a median of 22% from 9 measured ones. That missed our marks, but beat predicting no change between like cases. A 4×4 k-mesh moved r²SCAN's formation energies of seven defects by up to 0.03 eV (about 1%) in a stack on Si that is 12 Å wide, and a Si vacancy's by 0.18 eV (about 5%) in one of 11 Å. The search for forms had one round unless the method says two, and it can miss a lower one, above all in a glass. After one round, a harder search put some charge over 0.1 eV lower in r²SCAN in 18 of 70 random defects, by 0.55 eV on average (19% of those formation energies) and up to 1.3. After two, a third round did so in 8 of 50 others, by 0.47 eV on average (23% of those formation energies) and up to 1.0. A state with fewer than two unpaired electrons had our DFT code's light search for lower electronic states, and its standard one lowered none of 180 such states. In 139 defects, VASP's r²SCAN levels on the same structures differed by 0.02 eV on average (0.8% of the first layer's HSE06 gap). In 73 cases drawn at random, a wider search from another seed found a passivated form over 0.1 eV lower in r²SCAN for 21, by up to 3.44 eV (74% of its binding energy). In 69 cases, VASP's r²SCAN binding energy on the same structures differed by 0.03 eV on average (0.5%).", "notes": ["Bare: In r²SCAN charge −1 lies 1.27 eV lower, by its relaxation alone, once the defect has moved to a site nearby, which isn't counted here.", "Bare: At a level outside the gap of Si, one of the two charges would in time give its carrier to those bands. It stays at the defect here, since this thin cell's gap is wider or its own atoms hold it.", "With the passivant: Other charges were tried only in r²SCAN, which gave none that HSE06 took up. This cell can't show a shallow level."], "conventions": "Edges, levels and orbitals count from each functional's own valence edge of Si, where that layer comes nearest to the bare defect. A built-in field makes that edge vary with depth, which moves any energy that changes the charge. A binding energy is what it takes to remove the passivant, and a reaction energy is negative where passivation gives energy off. A solid element has its r²SCAN structure, a dense k-mesh, and no spin unless it's Cr, Mn, Fe, Co or Ni. An energy at an edge or at mid-gap has the Fermi level there in Si, and each defect in its lowest held charge. Atoms keep their numbers in the clean stack, added ones follow those, and z runs across the layers. Each near atom is at its periodic image nearest the defect, so a bond may cross the cell's edge. An IAO charge is an atom's charge in our DFT code's intrinsic atomic orbitals.", "band_edges_eV": {"HSE06": {"Si": {"valence": 0.0, "conduction": 1.13}, "amorphous HfSiO₄": {"valence": -3.33, "conduction": 2.57}}, "HISS": {"Si": {"valence": 0.0, "conduction": 1.41}, "amorphous HfSiO₄": {"valence": -3.78, "conduction": 2.96}}, "TASK": {"Si": {"valence": 0.0, "conduction": 1.0}, "amorphous HfSiO₄": {"valence": -3.08, "conduction": 2.63}}, "r²SCAN": {"Si": {"valence": 0.0, "conduction": 0.76}, "amorphous HfSiO₄": {"valence": -2.79, "conduction": 1.96}}, "G₀W₀ from HSE06, in the bulk crystal, on HSE06's scale, with no like correction to the defect's levels": {"known_error": "G₀W₀'s edges aren't shown to be better than the hybrids'. It has no vertex terms or vibrations, its gap of Si is 1.41 eV, or 26% over the 1.12 measured at room temperature, and a start from r²SCAN made seven crystals' gaps 6 to 15% narrower.", "Si": {"valence": -0.55, "conduction": 0.86}}}, "reaction_energy_at_mid-gap_eV": {"exchanging atoms with α-rhombohedral B and Si": {"HSE06": -0.44, "HISS": -0.39, "r²SCAN": -0.37}}, "effect on the gap of Si": {"bare, it has a deep level in the gap; with the passivant, it is neutral across the gap": ["HSE06", "HISS", "r²SCAN"]}, "lowest_held_charges_as_the_Fermi_level_rises_through_that_gap": {"bare": {"HSE06": ["+1", "0"], "HISS": ["+1", "0"], "TASK": ["+1", "0"], "r²SCAN": ["+1", "0"]}, "passivated": {"HSE06": ["0"], "HISS": ["0"], "r²SCAN": ["0"]}}, "charge_transition_levels_eV": {"bare": {"+1/0": {"HSE06": 0.37, "HISS": 0.48, "TASK": 0.12, "r²SCAN": 0.09}, "0/−1": {"HSE06": 1.14, "HISS": 1.45, "TASK": 1.12, "r²SCAN": 0.89}}, "passivated": "No deep level was found."}, "agreement_of_the_functionals": {"all_give_the_reaction_with_the_elements_one_sign": true, "all_give_one_effect_on_the_gap": true}, "bare_at_mid-gap_in_HSE06": [{"charge": "0", "net_spin_moment_mu_B": 1, "atoms": [{"atom": "Si2", "bonds_angstrom": {"O117": 1.652, "Si9": 2.321, "Si10": 2.326}, "bond_angles_degrees": [105.7, 106.3, 115.7], "iao_charge": 0.51, "iao_charge_in_the_clean_stack": 0.67}], "largest_move_of_a_host_atom_angstrom": {"within 5 Å": 0.26, "beyond": 0.12}, "hirshfeld_spins": {"Si2": 0.55}, "hyperfine_couplings_MHz": [{"atom": "Si2", "isotope": "Si-29", "isotropic": -427.2, "principal_values": [-559.9, -362.3, -359.4]}, {"atom": "Si10", "isotope": "Si-29", "isotropic": -40.1, "principal_values": [-53.1, -34.9, -32.3]}, {"atom": "Si9", "isotope": "Si-29", "isotropic": -35.3, "principal_values": [-48.6, -29.6, -27.7]}, {"atom": "O117", "isotope": "O-17", "isotropic": -30.6, "principal_values": [-44.6, -24.0, -23.3]}], "localised_orbitals": [{"eV": -0.06, "spin": "up", "filling": 1.0, "share_on_the_near_atoms": 0.77, "largest_shares": {"Si2": 0.39, "Si9": 0.08, "Si10": 0.07}}], "included_correction_for_periodic_images_eV": 0.0}], "passivated_in_HSE06": [{"charge": "0", "net_spin_moment_mu_B": 0, "atoms": [{"atom": "B235", "bonds_angstrom": {"O117": 1.347, "Si9": 2.043, "Si10": 2.055}, "bond_angles_degrees": [115.1, 116.0, 126.1], "iao_charge": 0.02}, {"atom": "Hf145", "bonds_angstrom": {"O188": 1.971, "O160": 1.992, "O123": 2.018, "O180": 2.03, "O151": 2.247}, "iao_charge": 1.63, "iao_charge_in_the_clean_stack": 1.64}, {"atom": "O210", "bonds_angstrom": {"Si228": 1.618, "Hf230": 2.024}, "bond_angles_degrees": [134.9], "iao_charge": -0.86, "iao_charge_in_the_clean_stack": -0.85}], "new_bonds_angstrom": {"Si9–B235": 2.04, "Si10–B235": 2.05, "O117–B235": 1.35}, "broken_bonds_angstrom": {"Hf145–O210": 3.03}, "largest_move_of_a_host_atom_angstrom": {"within 5 Å": 0.32, "beyond": 0.16}, "included_correction_for_periodic_images_eV": 0.0, "near_atoms_angstrom": {"B235": [0.0, 0.0, 0.0], "O117": [-0.78, 0.77, -0.79], "Si9": [-0.9, -1.64, 0.81], "Si10": [1.71, 0.91, 0.69], "Si3": [-1.76, 2.09, -0.61], "Si17": [-2.33, -0.31, 2.13], "Si20": [0.48, 2.27, 2.23], "Si21": [3.12, -0.45, 1.99], "Si18": [0.43, -3.11, 2.06], "Si25": [-0.96, 0.96, 3.54], "Si1": [-2.57, -2.76, -0.43], "Si14": [-3.6, 1.04, 0.61], "O121": [-1.57, 2.79, -2.07], "O210": [0.71, -2.32, -2.96], "Si7": [2.75, 2.59, -0.7], "Si11": [-0.93, 3.62, 0.96], "O116": [1.54, 3.66, -1.05], "Si228": [1.5, -1.45, -4.08], "Hf230": [-0.52, -3.92, -3.0], "O123": [3.11, -3.82, -2.22], "O180": [2.69, -2.34, -4.61], "O160": [0.91, -5.2, -3.84], "Hf145": [2.67, -4.32, -4.13], "O188": [4.22, 5.36, -4.21], "O151": [2.43, -4.97, -6.26]}}], "charges_tried_and_not_held_with_the_passivant": {"r²SCAN": {"+2": "a hole lay in the stack's own filled states, wholly or in part", "+1": "a hole lay in the stack's own filled states, wholly or in part", "−1": "an electron lay in the stack's own empty states, wholly or in part", "−2": "an electron lay in the stack's own empty states, wholly or in part"}}, "run_times": ["r²SCAN relaxation in our DFT code, 11 runs (233 to 234 atoms): 97 to 371 s each on 16 vCPUs (AMD EPYC, Intel Xeon).", "search of the defect's forms with the learned potential PET-MAD, 2 runs (233 atoms): 333 to 383 s each on 16 vCPUs (AMD EPYC).", "r²SCAN single point with a search for lower states in our DFT code, 4 runs (233 to 234 atoms): 191 to 677 s each on 16 vCPUs (AMD EPYC, Intel Xeon).", "r²SCAN rough single points on the proposed forms in our DFT code, 3 runs (233 atoms): 30 to 223 s each on 16 vCPUs (AMD EPYC, Intel Xeon).", "HSE06 relaxation in our DFT code (234 atoms): 419 s on 16 vCPUs (AMD EPYC).", "HSE06 single point with a search for lower states in our DFT code, 4 runs (233 to 234 atoms): 40 to 49 s each on one H200.", "HSE06 relaxation in our DFT code, 3 runs (233 atoms): 18 to 22 s each on one H200.", "HISS single point with a search for lower states in our DFT code, 3 runs (233 atoms): 57 to 66 s each on one H200.", "HISS single point with a search for lower states in our DFT code, 2 runs (233 to 234 atoms): 67 to 94 s each on one H100.", "TASK single point with a search for lower states in our DFT code, 4 runs (233 to 234 atoms): 207 to 873 s each on 16 vCPUs (AMD EPYC, Intel Xeon).", "r²SCAN relaxation in our DFT code, 8 runs (233 to 234 atoms): 12 to 23 s each on one H100.", "r²SCAN single point with a search for lower states in our DFT code (233 atoms): 16 s on one H100.", "HSE06 relaxation in our DFT code (233 atoms): 19 s on one H100.", "HSE06 single point with a search for lower states in our DFT code (233 atoms): 48 s on one H100."]}